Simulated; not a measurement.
{"formula": "FrCeCdTe3", "space_group": "Cmcm", "property": "orbital make-up of the electronic states", "method": {"name": "r²SCAN+rVV10, with Löwdin's projections of the states", "program": "our DFT code", "known_error": "In our tests on 61 crystals, our DFT code and VASP agreed within 0.05 eV on a centre and 1 point on a share nine times in ten, but another choice of orbitals often changes a share by 10 to 60% of itself, and typically moves a centre by 0.1 eV, or by 0.3 for an early metal's d and 0.7 for a metal's p."}, "notes": ["Our DFT code projects the states on free atoms' orbitals, made orthogonal by Löwdin's method, and our own script averages over energy, so counts and shares are approximate.", "A shell's centre is the mean energy of the middle 80% of its filled states, over all its element's atoms, and its marks are the means around their 10% and 90% points. Its count includes its share of the bonds, so a formally empty shell has one too.", "In our tests against measurement (in arXiv:1505.05245 and arXiv:2007.11150), r²SCAN put the d states of Zn and Cd 1.6 to 3.2 eV too high.", "Energies are from the valence-band top, and states are counted down to −12 eV, or −17 for Ce 5d, Cd 4d, Te 5s and Te 5p. A shell may have gaps between its marks, so its centre is a mean and needn't be a level. Weight in a distant band can pull a mark far out, and the centre too.", "The shares of the highest filled and the lowest empty state are means over any states that are degenerate with them. Those within 0.3 eV can differ, since a flatter band nearby can outweigh that state.", "The rest of the states lies in shells that aren't named, such as most elements' outer s, or in no orbital, as between the atoms. Most metals' empty p shells aren't projected on, so their neighbours' counts and shares take in part of that weight.", "The d shell of Ce is wide enough to take in part of the neighbours' states, so its weight in the filled states can be too high.", "These states are calculated without spin–orbit coupling, which would split Ce 4f and Te 5p.", "The remaining notes are on the crystal's structure and ground state.", "Nearly all the compounds of Fr from which the hull is built are copies of like elements' compounds, so a missing competing phase is likelier than usual.", "r²SCAN leaves the 4f electron of trivalent Ce at the Fermi level, which can make an insulator a metal. A partly filled 4f shell has several states in r²SCAN, and a calculation can end in one that is up to 0.1 eV per atom above the lowest.", "r²SCAN+rVV10 can choose the wrong magnetic order, or give one to a crystal that really has none."], "caution": "The crystal's structure or ground state is in some doubt; see the notes after the results.", "structure": {"cell": {"a": 4.634, "b": 16.964, "c": 12.109}, "sites": [["Fr", "4c", 0, 0.2542, 0.25], ["Ce", "4a", 0, 0, 0], ["Cd", "4c", 0, 0.5401, 0.25], ["Te", "4c", 0, 0.9377, 0.25], ["Te", "8f", 0, 0.3741, 0.5519]], "relaxed_in": "r²SCAN+rVV10", "starting_structure": "a guess, made by putting other elements into another crystal's structure, with its cell estimated from like compounds, by learned potentials and a fit to DFT's volumes"}, "values": {"filled_shells": {"Ce 5d": {"electrons_per_atom": 1.8, "centre_eV": null, "lower_mark_eV": null, "upper_mark_eV": -1.7}, "Ce 4f": {"electrons_per_atom": 1.3, "centre_eV": -0.16, "lower_mark_eV": -1.4, "upper_mark_eV": 0.0}, "Cd 4d": {"electrons_per_atom": 10.0, "centre_eV": -8.99, "lower_mark_eV": -9.5, "upper_mark_eV": -8.8}, "Te 5s": {"electrons_per_atom": 1.8, "centre_eV": -10.82, "lower_mark_eV": -11.4, "upper_mark_eV": -8.6}, "Te 5p": {"electrons_per_atom": 4.8, "centre_eV": -2.14, "lower_mark_eV": -3.7, "upper_mark_eV": -1.2}}, "shares_within_0.3_eV_of_the_valence_band_top_percent": {"Ce 4f": 99}, "shares_within_0.3_eV_of_the_conduction_band_bottom_percent": {"Ce 4f": 92, "Te 5p": 3, "Ce 5d": 2, "the rest": 2}, "shares_of_the_highest_filled_state_percent": {"Ce 4f": 99}, "shares_of_the_lowest_empty_state_percent": {"Ce 4f": 91, "Ce 5d": 5, "Te 5p": 2, "the rest": 2}}, "ground_state": {"method": "r²SCAN+rVV10", "program": "our DFT code", "energy_above_hull_meV_per_atom": 0, "magnetic_order": "antiferromagnetic"}, "notes_on_the_results": {"notes": ["Part of Ce 5d lies far down, among the s bands, which pull its lower mark down to −9.6 eV, and can pull its centre too, which comes out at −3.04 eV, so neither is given as a value.", "The remaining notes are on the crystal's structure and ground state.", "Beside the open 4f shell of trivalent Ce, the gap in r²SCAN+rVV10 usually opens at the 4f levels, and one of this size was typically a third of HSE06's in our tests."]}, "run_times": {"this_property": ["Our DFT code, r²SCAN+rVV10 single point with density of states (24 atoms, 3×3×3 k-mesh, 245-point k-mesh for the density of states, spin-polarised): 6.2 min on 16 vCPUs (Intel Xeon)."]}}